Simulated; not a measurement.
{"formula": "BaSnO3", "space_group": "Pm-3m", "property": "orbital make-up of the electronic states", "method": {"name": "r²SCAN, with Löwdin's projections of the states", "program": "our DFT code", "known_error": "In our tests on 61 crystals, our DFT code and VASP agreed within 0.05 eV on a centre and 1 point on a share nine times in ten, but another choice of orbitals often changes a share by 10 to 60% of itself, and typically moves a centre by 0.1 eV, or by 0.3 for an early metal's d and 0.7 for a metal's p."}, "notes": ["Our DFT code projects the states on free atoms' orbitals, made orthogonal by Löwdin's method, and our own script averages over energy, so counts and shares are approximate.", "A shell's centre is the mean energy of the middle 80% of its filled states, over all its element's atoms, and its marks are the means around their 10% and 90% points. Its count includes its share of the bonds, so a formally empty shell has one too.", "What a shell has below the lowest energy that is counted, as in the 2s bands of N, O and F, is left out, so its count can be short.", "Energies are from the valence-band top, and states are counted down to −12 eV, or −17 for Ba 5p and Sn 5s. A shell may have gaps between its marks, so its centre is a mean and needn't be a level. Weight in a distant band can pull a mark far out, and the centre too.", "The shares of the highest filled and the lowest empty state are means over any states that are degenerate with them. Those within 0.3 eV can differ, since a flatter band nearby can outweigh that state.", "The rest of the states lies in shells that aren't named, such as most elements' outer s, or in no orbital, as between the atoms. Most metals' empty p shells aren't projected on, so their neighbours' counts and shares take in part of that weight.", "The empty d shell of Ba is projected on for the shares, and not for the counts.", "The d shell of Ba is wide enough to take in part of the neighbours' states, so its weight in the filled states can be too high.", "These states are calculated without spin–orbit coupling, which would split Ba 5p and Sn 5p.", "The remaining notes are on the crystal's structure and ground state.", "The gap of an oxide of Zn, Cd, In or tetravalent Sn in r²SCAN is often half the real one."], "values": {"filled_shells": {"Ba 5p": {"electrons_per_atom": 5.9, "centre_eV": -10.25, "lower_mark_eV": -10.5, "upper_mark_eV": -9.2}, "Sn 5s": {"electrons_per_atom": 0.6, "centre_eV": -6.68, "lower_mark_eV": -9.0, "upper_mark_eV": -4.4}, "Sn 5p": {"electrons_per_atom": 0.9, "centre_eV": -3.88, "lower_mark_eV": -7.0, "upper_mark_eV": -1.7}, "O 2p": {"electrons_per_atom": 5.2, "centre_eV": -1.69, "lower_mark_eV": -5.0, "upper_mark_eV": -0.4}}, "shares_within_0.3_eV_of_the_valence_band_top_percent": {"O 2p": 97, "Ba 5d": 2, "the rest": 1}, "shares_within_0.3_eV_of_the_conduction_band_bottom_percent": {"Sn 5s": 64, "O 2p": 6, "Sn 5p": 1, "the rest": 30}, "shares_of_the_highest_filled_state_percent": {"O 2p": 99, "the rest": 1}, "shares_of_the_lowest_empty_state_percent": {"Sn 5s": 67, "the rest": 33}}, "structure": {"cell": {"a": 4.131}, "sites": [["Ba", "1a", 0, 0, 0], ["Sn", "1b", 0.5, 0.5, 0.5], ["O", "3c", 0, 0.5, 0.5]], "relaxed_in": "r²SCAN", "starting_structure": "a calculated one from the Open Quantum Materials Database"}, "ground_state": {"method": "r²SCAN", "program": "our DFT code", "energy_above_hull_meV_per_atom": 0, "magnetic_order": "none"}, "notes_on_the_results": {"notes": ["The highest energy at which Ba 5p holds most of the states is −9.99 eV, and the next band begins 1.25 eV above that.", "The remaining notes are on the crystal's structure and ground state.", "The crystal's relaxation began in space group Pnma with 20 atoms in the primitive cell, and ended within 0.03 Å of the higher symmetry of space group Pm-3m."]}, "run_times": {"this_property": ["Our DFT code, r²SCAN single point with density of states, 2 runs (5 atoms, 6×6×6 k-mesh, 14×14×14 k-mesh for the density of states): 6 to 7 s each on 4 vCPUs (AMD EPYC).", "Of these, the runs added for the analysis of the shells (methods run: r²SCAN) used 28 vCPU-seconds.", "Of these, the runs added for the analysis of the band edges (methods run: r²SCAN) used 24 vCPU-seconds.", "A calculation may also rest on runs that weren't added for it."]}}